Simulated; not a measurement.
{"formula": "Mg5Pt2Ga5", "space_group": "C2/m", "property": "orbital make-up of the electronic states", "method": {"name": "r²SCAN, with Löwdin's projections of the states", "program": "our DFT code", "known_error": "In our tests on 61 crystals, our DFT code and VASP agreed within 0.05 eV on a centre and 1 point on a share nine times in ten, but another choice of orbitals often changes a share by 10 to 60% of itself, and typically moves a centre by 0.1 eV, or by 0.3 for an early metal's d and 0.7 for a metal's p."}, "notes": ["Our DFT code projects the states on free atoms' orbitals, made orthogonal by Löwdin's method, and our own script averages over energy, so counts and shares are approximate.", "A shell's centre is the mean energy of the middle 80% of its filled states, over all its element's atoms, and its marks are the means around their 10% and 90% points. Its count includes its share of the bonds, so a formally empty shell has one too.", "Energies are from the Fermi level, and states are counted down to −12 eV, or −17 for Ga 4s and Ga 4p. A shell may have gaps between its marks, so its centre is a mean and needn't be a level. Weight in a distant band can pull a mark far out, and the centre too.", "Densities of states are of both spins, and are converged to about 5%, except beside narrow peaks and in dips. Those at the Fermi level are averaged over about 0.1 eV, so beside a steep edge they take in its tail.", "The rest of the states lies in shells that aren't named, such as most elements' outer s, or in no orbital, as between the atoms. Most metals' empty p shells aren't projected on, so their neighbours' counts and shares take in part of that weight.", "These states are calculated without spin–orbit coupling, which would split Pt 5d."], "structure": {"cell": {"a": 14.131, "b": 4.324, "c": 9.496, "beta": 131.68}, "sites": [["Mg", "2a", 0, 0, 0], ["Mg", "4i", 0.1255, 0, 0.8344], ["Mg", "4i", 0.1717, 0, 0.5228], ["Pt", "4i", 0.3515, 0, 0.919], ["Ga", "2d", 0, 0.5, 0.5], ["Ga", "4i", 0.2656, 0, 0.2307], ["Ga", "4i", 0.4421, 0, 0.7371]], "relaxed_in": "r²SCAN", "starting_structure": "a calculated one from the Alexandria database"}, "values": {"filled_shells": {"Pt 5d": {"electrons_per_atom": 9.2, "centre_eV": -3.99, "lower_mark_eV": -5.4, "upper_mark_eV": -2.3}, "Ga 4s": {"electrons_per_atom": 1.4, "centre_eV": -6.65, "lower_mark_eV": -9.5, "upper_mark_eV": -1.9}, "Ga 4p": {"electrons_per_atom": 2.8, "centre_eV": -3.33, "lower_mark_eV": -7.2, "upper_mark_eV": -0.6}}, "states_at_the_fermi_level_per_eV_per_atom": 0.27, "mean_states_per_eV_per_atom_in_ranges_from_the_fermi_level": {"−1.5 to 0 eV": 0.32, "−0.3 to 0 eV": 0.28, "0 to 0.3 eV": 0.27, "0 to 1.5 eV": 0.33}, "shares_at_the_fermi_level_percent": {"Ga 4p": 61, "Pt 5d": 10, "Ga 4s": 9, "the rest": 20}, "states_at_the_fermi_level_per_eV_per_atom_of_its_element": {"Pt 5d": 0.17, "Ga 4s": 0.062, "Ga 4p": 0.4}}, "ground_state": {"method": "r²SCAN", "program": "our DFT code", "energy_above_hull_meV_per_atom": 63, "magnetic_order": "none"}, "notes_on_the_results": {"notes": ["Within 1.5 eV of the Fermi level the density of states, per eV and atom and averaged over about 0.1 eV, is highest (0.41) at +1.05 eV. Within 1.5 eV of the Fermi level it is lowest (0.26) at +0.50 eV."]}, "run_times": {"this_property": ["Our DFT code, r²SCAN single point with density of states (12 atoms, 9×9×9 k-mesh, 17×17×17 k-mesh for the density of states): 1.7 min on 16 vCPUs (AMD EPYC)."]}}